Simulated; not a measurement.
{"material": "amorphous Zn₃₈Sn₃₇In₂₅ oxide", "family": "amorphous oxide semiconductors", "design": {"base": "Sn", "second": "In", "second_percent": 25, "third": "Zn", "third_percent": 38, "fourth": null, "fourth_percent": 0}, "nominal_atomic_percent": {"In": 10.02, "O": 59.92, "Sn": 14.83, "Zn": 15.23}, "method": "One cell of this glass, which learned potentials quenched from the melt and DFT then relaxed. One cell's values scatter about the glass's. Springs kept the hot anions from pairing. So fast a quench leaves more disorder than a real glass has, and the composition may really crystallise or unmix. VASP then calculated the cells in r²SCAN+rVV10 at one k-point, without spin. A cell counts as relaxed if no force is over 0.15 eV/Å. A learned potential proposes how the ions follow a strain or a field, and directions in which it slides are pinned. That can leave one cell's modulus a fifth too high. The moduli are Voigt's averages, an upper bound. Neighbours are counted within 1.32 times the cation's usual distance to its three nearest anions, and their means are over the cations. The mean bond length averages each kind of bond's median. The formation energy is from the elements' crystals and molecules, whose runs had their own cutoff and k-meshes, with no correction. The electrons' responses are plain r²SCAN's. ε∞ is from our DFT code, by perturbation theory on a 3×3×3 mesh, with the cells as VASP had relaxed them. The ions' part of κ is VASP's, with Born charges from a finite field at one k-point. The spectrum is VASP's, of independent electrons on a 3×3×3 mesh, with the empty bands raised by HSE06's shift. Tauc's line is fitted where α is 30,000 to 200,000 per cm, and no gap is given where it ends well below the cells' lowest transitions. The index is at 633 nm, from our DFT code's ε∞, with that spectrum's dispersion.", "check_against_measurements": {"summary": "Against measurements on dense films and bulk glasses of oxides and oxynitrides, this method's mean error, and its root-mean-square error in a change, were: density 1% low and 5% (45 cases); Young's modulus 18% low and 21% (29 cases); index 1% high and 3% (34 cases); dielectric constant κ 3% low and 37% (76 cases); Tauc gap 13% low and 23% (31 cases, and 1 with no value). Over amorphous materials of all sorts, they were 1% high and 2% for 50 bond lengths, and 1% high and 13% for 53 coordination numbers. No formation energy or thermal conductivity was compared. Those cases had ε∞ from VASP's finite field at one k-point, so the index and κ with our DFT code's ε∞ haven't been compared with measurements.", "properties": {"density": {"bar": "met", "least_change_taken_as_resolved": "12%"}, "Young's modulus": {"bar": "missed, with an error in a change of 21% (23% among films), against a bar of 11% and 64% for predicting no change", "least_change_taken_as_resolved": "26%"}, "refractive index": {"bar": "missed, with an error in a change of 4.1% among films, against a bar of 3.5% and 19% for predicting no change", "least_change_taken_as_resolved": "7%"}, "dielectric constant κ": {"bar": "missed, with an error in a change of 37% (45% among films), against a bar of 15% and 90% for predicting no change", "least_change_taken_as_resolved": "57%"}, "mean bond length": {"bar": "missed, with an error in a change of 2.7% among films, against a bar of 2% and 22% for predicting no change", "least_change_taken_as_resolved": "4%"}, "mean coordination number": {"bar": "missed, with an error in a change of 13% (15% among films), against a bar of 10% and 69% for predicting no change", "least_change_taken_as_resolved": "17%"}}}, "atoms_in_the_cell": {"In": 10, "O": 61, "Sn": 15, "Zn": 16}, "density_g_per_cm3": 6.636, "youngs_modulus_gpa": 115.024, "mean_coordination": 5.439, "mean_bond_length_angstrom": 2.092, "formation_energy_ev_per_atom": -1.734, "static_dielectric_constant": 18.484, "refractive_index": 2.177, "bulk_modulus_gpa": 110.307, "shear_modulus_gpa": 43.366, "electronic_dielectric_constant": 4.475, "hse06_gap_between_levels_at_gamma_ev": 1.991, "failures": [], "structure_from_the_learned_potential": {"cubic_cell_side_angstrom": 10.749, "positions_angstrom": {"In": [[0.951, 8.743, 9.634], [3.057, 10.244, 2.596], [7.445, 10.063, 6.343], [4.294, 7.382, 0.014], [2.237, 6.236, 7.808], [6.847, 4.874, 9.463], [7.954, 2.937, 6.983], [8.808, 10.587, 9.373], [5.055, 7.706, 3.37], [9.741, 5.861, 8.47]], "O": [[7.046, 1.449, 2.165], [4.234, 1.747, 9.016], [2.756, 7.775, 9.276], [10.301, 9.623, 0.176], [2.337, 2.483, 6.971], [3.225, 4.681, 8.92], [4.471, 0.47, 1.085], [9.119, 8.949, 2.536], [6.482, 3.931, 0.542], [9.376, 4.497, 6.939], [4.336, 4.915, 6.39], [0.342, 7.388, 7.982], [3.897, 1.127, 3.685], [1.562, 2.239, 9.735], [9.814, 9.719, 5.37], [0.002, 10.235, 8.346], [4.753, 2.287, 5.931], [3.114, 8.489, 1.416], [4.076, 9.334, 4.282], [5.205, 9.089, 9.668], [2.739, 5.824, 0.755], [7.805, 0.951, 7.682], [7.112, 6.278, 7.168], [10.603, 2.121, 7.629], [1.102, 1.982, 4.713], [8.51, 3.469, 9.601], [6.08, 8.983, 2.106], [5.54, 6.488, 9.285], [1.45, 5.037, 6.278], [9.628, 1.392, 0.146], [2.485, 10.213, 6.881], [8.487, 6.238, 1.906], [2.494, 10.486, 9.479], [0.902, 9.773, 3.063], [0.115, 7.156, 0.149], [7.772, 9.02, 10.581], [0.521, 4.709, 9.173], [1.745, 0.954, 1.511], [6.897, 8.494, 4.96], [6.166, 3.422, 8.098], [9.306, 2.109, 5.433], [3.388, 6.365, 3.579], [7.046, 0.439, 4.586], [9.554, 6.98, 5.183], [7.001, 0.844, 10.247], [0.463, 6.683, 2.876], [0.564, 3.894, 1.285], [8.431, 3.64, 2.364], [7.232, 3.544, 5.045], [8.306, 8.939, 7.876], [2.566, 3.96, 3.63], [5.26, 6.185, 1.607], [8.308, 6.484, 9.8], [3.785, 7.703, 6.94], [6.407, 6.016, 3.99], [1.313, 7.676, 5.15], [3.395, 3.254, 0.833], [5.341, 3.77, 2.991], [10.747, 4.394, 4.162], [9.745, 1.198, 3.03], [5.366, 10.367, 7.11]], "Sn": [[10.485, 8.326, 3.971], [9.043, 7.798, 0.743], [1.586, 5.746, 4.397], [10.625, 0.178, 1.607], [3.117, 1.353, 10.699], [1.909, 4.239, 10.503], [6.886, 5.035, 2.218], [7.866, 2.396, 0.526], [8.057, 2.145, 3.829], [0.152, 3.408, 6.017], [4.102, 3.297, 7.643], [1.473, 0.929, 7.971], [3.877, 9.393, 8.186], [7.674, 6.695, 5.361], [3.758, 4.804, 2.227]], "Zn": [[6.014, 1.138, 8.556], [5.378, 4.006, 5.025], [6.075, 10.09, 0.496], [10.542, 0.615, 4.812], [10.16, 8.77, 7.01], [2.995, 2.312, 4.971], [7.389, 9.681, 3.295], [10.347, 2.87, 9.456], [5.144, 1.829, 2.4], [2.792, 8.755, 5.535], [4.949, 0.371, 5.229], [1.599, 7.308, 1.459], [1.007, 2.878, 2.895], [7.009, 7.935, 9.033], [5.178, 6.375, 7.3], [10.046, 5.005, 2.31]]}}, "structure_relaxed_by_dft": {"cubic_cell_side_angstrom": 10.74, "positions_angstrom": {"In": [[0.952, 8.733, 9.623], [3.058, 10.236, 2.604], [7.433, 10.054, 6.345], [4.284, 7.375, 0.011], [2.244, 6.236, 7.783], [6.839, 4.879, 9.452], [7.941, 2.94, 6.977], [8.796, 10.588, 9.363], [5.052, 7.694, 3.371], [9.728, 5.862, 8.462]], "O": [[7.046, 1.438, 2.162], [4.216, 1.747, 9.008], [2.755, 7.77, 9.267], [10.312, 9.612, 0.182], [2.337, 2.484, 6.97], [3.22, 4.68, 8.91], [4.458, 0.465, 1.092], [9.119, 8.938, 2.536], [6.47, 3.93, 0.537], [9.366, 4.498, 6.926], [4.326, 4.924, 6.383], [0.347, 7.382, 7.972], [3.886, 1.13, 3.679], [1.55, 2.233, 9.727], [9.792, 9.698, 5.361], [10.739, 10.232, 8.341], [4.762, 2.291, 5.928], [3.11, 8.49, 1.41], [4.078, 9.321, 4.28], [5.206, 9.085, 9.667], [2.729, 5.819, 0.75], [7.804, 0.951, 7.672], [7.122, 6.239, 7.175], [10.591, 2.113, 7.615], [1.099, 1.971, 4.723], [8.494, 3.472, 9.589], [6.074, 8.972, 2.113], [5.534, 6.488, 9.279], [1.458, 5.024, 6.267], [9.612, 1.388, 0.151], [2.48, 10.21, 6.877], [8.477, 6.231, 1.906], [2.496, 10.477, 9.477], [0.91, 9.763, 3.069], [0.113, 7.138, 0.146], [7.774, 9.031, 10.583], [0.518, 4.7, 9.146], [1.734, 0.968, 1.519], [6.901, 8.469, 4.978], [6.155, 3.412, 8.101], [9.291, 2.102, 5.434], [3.391, 6.348, 3.575], [7.038, 0.435, 4.582], [9.557, 6.953, 5.167], [6.983, 0.855, 10.234], [0.467, 6.674, 2.872], [0.56, 3.889, 1.27], [8.421, 3.632, 2.357], [7.235, 3.561, 5.032], [8.296, 8.928, 7.878], [2.557, 3.945, 3.612], [5.259, 6.181, 1.598], [8.303, 6.486, 9.801], [3.788, 7.706, 6.933], [6.402, 6.006, 3.989], [1.315, 7.66, 5.153], [3.396, 3.251, 0.817], [5.336, 3.767, 2.986], [10.736, 4.384, 4.152], [9.757, 1.208, 3.034], [5.363, 10.362, 7.106]], "Sn": [[10.484, 8.313, 3.969], [9.036, 7.786, 0.741], [1.587, 5.733, 4.387], [10.616, 0.174, 1.611], [3.11, 1.354, 10.695], [1.899, 4.238, 10.482], [6.88, 5.032, 2.216], [7.852, 2.396, 0.521], [8.055, 2.142, 3.826], [0.152, 3.405, 6.012], [4.097, 3.298, 7.633], [1.474, 0.933, 7.967], [3.879, 9.392, 8.184], [7.678, 6.66, 5.363], [3.753, 4.794, 2.213]], "Zn": [[6.004, 1.15, 8.542], [5.374, 4.018, 5.015], [6.072, 10.089, 0.507], [10.533, 0.604, 4.828], [10.154, 8.766, 7.009], [2.997, 2.321, 4.958], [7.394, 9.663, 3.301], [10.326, 2.864, 9.44], [5.142, 1.829, 2.397], [2.778, 8.766, 5.529], [4.939, 0.37, 5.219], [1.598, 7.311, 1.458], [0.99, 2.849, 2.885], [6.995, 7.943, 9.042], [5.184, 6.382, 7.291], [10.038, 4.998, 2.298]]}}, "run_times": ["r²SCAN response to a field in our DFT code, 4 runs (100 to 102 atoms): 28 to 34 s each on one H100."]}